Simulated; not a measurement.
{"formula": "C13H15NOS2", "space_group": "P2_1", "property": "relaxed structure and formation energy", "method": {"name": "r²SCAN+rVV10", "program": "dft", "known_error": "On molecular and organic crystals with hydrogen in our tests, none with a Hubbard U, it put 14 formation energies 0.1 eV per atom below their measured enthalpies, and made volumes 5% too small, on average. Its competing phases and elements may have used any of our builds. Put on one zero, their energies agreed within 0.13 meV per atom in nine of ten, but about one magnetic run in fifty ended in another state."}, "notes": ["The hull is built from a list of measured and predicted phases of these elements, in the same method. Most of those were relaxed by a learned potential and then loosely by DFT, which in a few left the potential's cell as it was.", "The formation energy leaves out zero-point energy, which matters with so much hydrogen.", "The cohesive energy is relative to free atoms, and not to free molecules.", "An organic compound can lie far above the hull and still keep, since its bonds change only over high barriers.", "The groups are judged by their atoms' distances, and leave out bonds to metals.", "A label such as C1 counts that element's sites, in the structure's order.", "The formation energy is relative to graphite, H₂ molecules, O₂ molecules, N₂ molecules and orthorhombic S₈.", "Our list of phases has no other structure of this formula, so none was compared.", "In a crystal of molecules, the gap in r²SCAN+rVV10 was typically 35 to 45% narrower than by G₀W₀ in our tests."], "structure": {"cell": {"a": 8.83, "b": 6.921, "c": 10.094, "beta": 96.42}, "sites": [["C", "2a", 0.0322, 0, 0.3357], ["C", "2a", 0.0746, 0.347, 0.7242], ["C", "2a", 0.1634, 0.0316, 0.2526], ["C", "2a", 0.1839, 0.7739, 0.905], ["C", "2a", 0.2181, 0.6383, 1.0053], ["C", "2a", 0.2377, 0.9469, 0.6975], ["C", "2a", 0.2665, 0.3766, 0.5571], ["C", "2a", 0.2793, 0.799, 0.8046], ["C", "2a", 0.3043, 0.1466, 0.7381], ["C", "2a", 0.3512, 0.5301, 1.009], ["C", "2a", 0.4125, 0.6893, 0.8094], ["C", "2a", 0.4499, 0.5584, 0.9127], ["C", "2a", 0.4663, 0.1711, 0.703], ["H", "2a", 0.0313, 0.633, 0.6519], ["H", "2a", 0.0731, 0.9554, 0.4374], ["H", "2a", 0.0811, 0.8604, 0.9032], ["H", "2a", 0.1138, 0.9596, 0.6803], ["H", "2a", 0.1219, 0.0732, 0.1506], ["H", "2a", 0.1411, 0.6192, 0.0804], ["H", "2a", 0.2374, 0.1458, 0.2974], ["H", "2a", 0.23, 0.8995, 0.2475], ["H", "2a", 0.2784, 0.9031, 0.6035], ["H", "2a", 0.3005, 0.1685, 0.8446], ["H", "2a", 0.378, 0.4233, 0.0865], ["H", "2a", 0.4439, -0.022, 0.0814], ["H", "2a", 0.4869, 0.7047, 0.7313], ["H", "2a", 0.4644, 0.7629, 0.2269], ["H", "2a", 0.4759, 0.5333, 0.3039], ["O", "2a", 0.0493, 0.2547, 0.8216], ["N", "2a", 0.2111, 0.3028, 0.6683], ["S", "2a", 0.1884, 0.527, 0.4412], ["S", "2a", 0.4467, 0.285, 0.5412]], "relaxed_in": "r²SCAN+rVV10", "before_relaxation": {"source": "a measured one from the Crystallography Open Database", "space_group": "P2_1", "cell": {"a": 8.85, "b": 7.189, "c": 10.595, "beta": 95.54}, "sites": [["C", "2a", 0.032, 0, 0.3384], ["C", "2a", 0.0711, 0.3495, 0.7199], ["C", "2a", 0.1629, 0.0368, 0.261], ["C", "2a", 0.1926, 0.7934, 0.899], ["C", "2a", 0.2333, 0.665, 0.9937], ["C", "2a", 0.2384, 0.9609, 0.6984], ["C", "2a", 0.2676, 0.3747, 0.5629], ["C", "2a", 0.2817, 0.8179, 0.7986], ["C", "2a", 0.3006, 0.1542, 0.7357], ["C", "2a", 0.3621, 0.5609, 0.9913], ["C", "2a", 0.4128, 0.7118, 0.7986], ["C", "2a", 0.4531, 0.587, 0.8949], ["C", "2a", 0.4634, 0.1805, 0.7057], ["H", "2a", 0.0252, 0.611, 0.6562], ["H", "2a", 0.0708, 0.962, 0.4211], ["H", "2a", 0.1046, 0.868, 0.9032], ["H", "2a", 0.1309, 0.9674, 0.6843], ["H", "2a", 0.1323, 0.0119, 0.1743], ["H", "2a", 0.1697, 0.6459, 0.0598], ["H", "2a", 0.193, 0.1633, 0.2705], ["H", "2a", 0.2458, 0.9585, 0.2893], ["H", "2a", 0.2787, 0.9234, 0.6225], ["H", "2a", 0.2967, 0.1696, 0.8244], ["H", "2a", 0.39, 0.4725, 0.056], ["H", "2a", 0.4557, 0.0174, 0.1053], ["H", "2a", 0.4757, 0.7259, 0.7314], ["H", "2a", 0.4838, 0.7606, 0.2339], ["H", "2a", 0.4855, 0.5643, 0.2948], ["O", "2a", 0.0392, 0.2604, 0.8093], ["N", "2a", 0.2092, 0.3038, 0.6685], ["S", "2a", 0.1946, 0.5176, 0.4514], ["S", "2a", 0.449, 0.286, 0.5503]]}}, "values": {"formation_energy_eV_per_atom": -0.109, "energy_above_hull_meV_per_atom": 151, "cohesive_energy_eV_per_atom": 4.77, "band_gap_eV": 2.97, "gap_is_direct": false, "least_direct_gap_eV": 2.99, "density_g_per_cm3": 1.44, "volume_Å3_per_atom": 9.58, "magnetic_order": "none", "covalent_groups_of_non_metals_per_formula_unit": {"C13H15NOS2": 1}, "dimensions_of_bonding": 0, "is_polar": true, "nearest_neighbours_Å": {"C–H": 1.08, "C–O": 1.21, "C–N": 1.37, "C–C": 1.39, "C–S": 1.66}, "neighbours": {"C1 and C6": "2 H at 1.09 Å (105 to 108° apart) and 2 C at 1.50 to 1.54 Å (C–C–C 111°)", "C2": "1 O at 1.21 Å, 1 N at 1.42 Å and 1 C at 1.50 Å", "C3": "3 H at 1.09 Å and 1 C at 1.52 Å", "C4, C5, C10, C11 and C12": "1 H at 1.08 to 1.09 Å and 2 C at 1.39 to 1.40 Å (C–C–C 120 to 121°)", "C7": "1 N at 1.37 Å and 2 S at 1.66 and 1.74 Å", "C8": "3 C (2 at 1.40 and 1 at 1.50 Å)", "C9": "1 H at 1.09 Å, 1 N at 1.49 Å and 2 C at 1.52 and 1.54 Å", "C13": "2 H at 1.09 Å (109° apart), 1 C at 1.52 Å and 1 S at 1.80 Å (C–C–S 105°)", "H1, H2, H3, H4, H5, H6, H7, H8, H9, H10, H11, H12, H13, H14 and H15": "1 C at 1.08 to 1.09 Å", "O": "1 C at 1.21 Å", "N": "3 C (1 at 1.37, 1 at 1.42 and 1 at 1.49 Å)", "S1": "1 C at 1.66 Å", "S2": "2 C at 1.74 and 1.80 Å (94° apart)"}, "lowest_mixture_of_other_formulas": [{"formula": "CH4", "space_group": "I-43m", "share_of_atoms": 0.352, "formation_energy_eV_per_atom": -0.258, "structure_is_from": "the Materials Project"}, {"formula": "C", "share_of_atoms": 0.336}, {"formula": "(NH4)2S5", "space_group": "P2_1/c", "share_of_atoms": 0.176, "formation_energy_eV_per_atom": -0.3, "structure_is_from": "the Materials Project"}, {"formula": "H2O", "space_group": "R-3", "share_of_atoms": 0.094, "formation_energy_eV_per_atom": -1.067, "structure_is_from": "the Materials Project"}, {"formula": "(NH4)2S", "space_group": "Fm-3m", "share_of_atoms": 0.043, "formation_energy_eV_per_atom": -0.377, "structure_is_from": "OQMD"}], "energy_above_that_mixture_meV_per_atom": 151}, "measured": ["Measured at 298 K: a = 8.850 Å, b = 7.189 Å, c = 10.595 Å and β = 95.54° (Gade et al., Acta Crystallographica E, 2009; COD 2223204). The relaxed volume is 8.6% smaller. In the measured cell, the relaxed fractional coordinates put every atom but H within 0.27 Å of its measured place, and every H within 0.58 Å. A measured place of H is often rough, above all where it was found with X-rays, which hardly see H and put it too near the atom that it is bonded to."], "notes_on_the_results": {"notes": ["DFT reaches this structure both by itself and after a learned potential has taken the relaxation's first steps. No distortion of lower symmetry was looked for, except any that an order of spins or orbitals brings, so the crystal may be unstable against one.", "Its volume ends 9% smaller than in the measured structure from which it began. The calculation leaves out thermal and zero-point expansion.", "The strongest bonds, judged by their lengths, form separate C₁₃H₁₅ONS₂ groups, and the shortest contact between those is H–H at 2.08 Å. Between atoms other than H it is C–O at 3.19 Å.", "No moments survive from a start with parallel spins.", "The band gap is indirect, from a point near k = (0.2, 0, 0.36) to a point near k = (0, 0.33, 0). The least direct gap lies at a point near k = (0, 0.22, 0.44). Here k is in the reciprocal axes of the conventional cell."]}, "run_times": {"relaxation_and_ground_state": ["The learned potential PET-MAD, first guess at the structure, which DFT may not use (64 atoms): 52 s on 4 vCPUs (AMD EPYC).", "r²SCAN+rVV10 single point, 2 runs (64 atoms, 18 k-points, spin-polarised): 16 to 29 s each on 16 vCPUs.", "r²SCAN+rVV10 relaxation, 5 runs (64 atoms): from 9 s (18 k-points, 2 steps) to 57 s (18 k-points, 14 steps) on 16 vCPUs, summing to 2.4 min.", "r²SCAN+rVV10 single point with band energies, 2 runs (64 atoms, 18 k-points): 21 s (bands at 27 k-points) and 38 s (bands at 70 k-points) on 16 vCPUs (AMD EPYC).", "Together these used 69 vCPU-minutes."]}}